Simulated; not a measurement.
{"series": "Crystals in P6/mmm with 2 B, 3 Rh and 1 X in the primitive cell: Hall coefficients", "what_changes": "the element X, and at times its site or the structure's type", "about": "These values are gathered from the members' own records, and the series may have further members that aren't given here. A pair of members is compared in the methods that have both. The methods disagree on it if two put it in opposite orders, each by more than any stated margin, and it's otherwise too close to tell if one is within that margin. Signs are counted likewise. A percentage is null where the mean size is within the margin. Agreement between methods doesn't show that they're right.", "quantities": [{"quantity": "the mean weak-field Hall coefficient at 295 K, for equal mean free paths, in 1e-10 m³/C", "methods_and_checks": ["Plane-wave PAW DFT, on perfect crystals at zero pressure, some of which may really be disordered, or stable only at another pressure or temperature. The main method is r²SCAN. Every method takes the main one's 0 K lattice. The transport is semiclassical, and the scattering isn't calculated: all states are assumed to have equal paths. The mean is a third of the Hall tensor's trace, and is negative for electrons. Our Hall coefficients missed their lab check, which was fixed beforehand for equal paths. In 15 nonmagnetic compounds at room temperature, two of them silicides and none an aluminide, the main method's differed from the measured ones by a median 59%, with one sign wrong, and 5 of 14 elements' signs were wrong too. For equal times the compounds' differed by 57%, with no sign wrong. With the phonons' own scattering they differed by 39%, with no sign wrong, in the 14 that gave a value. Most of the measurements are of films or were read off figures, and three doubtful ones were left out. Other studies of three of our worst misses, which we looked for only afterwards, differ from those used by up to tenfold and lie nearer to ours, so these figures may overstate our errors up to twofold."], "members": [{"member": "CaRh3B2 (P6/mmm)", "note": "For a field along at least one axis, the Hall coefficient's sign depends on the scattering. In r²SCAN its bands' parts of the mean Hall coefficient for equal paths nearly cancel, so unequal scattering could change even its sign.", "r²SCAN": 0.211, "PBEsol": 0.017, "LAK": 0.631, "HSE06": 2.81, "r²SCAN with spin–orbit coupling": 0.129}, {"member": "YRh3B2 (P6/mmm)", "note": "For a field along at least one axis, the Hall coefficient's sign depends on the scattering. In r²SCAN its bands' parts of the mean Hall coefficient for equal paths nearly cancel, so unequal scattering could change even its sign. In r²SCAN its ρλ differs 5.1-fold between directions, so a polycrystal's Hall coefficient can lie far from this mean.", "r²SCAN": 0.952, "PBEsol": 0.846, "LAK": 1.02, "HSE06": 3.51, "r²SCAN with spin–orbit coupling": 0.873}, {"member": "LaRh3B2 (P6/mmm)", "note": "In r²SCAN its ρλ differs 4.1-fold between directions, so a polycrystal's Hall coefficient can lie far from this mean.", "r²SCAN": 3.71, "PBEsol": 3.58, "LAK": 3.8, "HSE06": 4.54, "r²SCAN with spin–orbit coupling": 3.71}, {"member": "LuRh3B2 (P6/mmm)", "note": "At 0 K, finer settings move r²SCAN's Hall tensor for equal paths by over 5% of its largest component. In r²SCAN its bands' parts of the mean Hall coefficient for equal paths nearly cancel, so unequal scattering could change even its sign. In r²SCAN its ρλ differs 5.5-fold between directions, so a polycrystal's Hall coefficient can lie far from this mean.", "r²SCAN": 1.59, "PBEsol": 1.32, "LAK": 2.02, "HSE06": 4.75, "r²SCAN with spin–orbit coupling": 1.39}], "agreement": {"margin": 0.05, "all methods": {"on_each_member's_sign": {"agree": 3, "disagree": 0, "too_close_to_tell": 1}, "on_each_pair's_order": {"agree": 5, "disagree": 1}}, "PBEsol against r²SCAN": {"on_each_member's_sign": {"agree": 3, "disagree": 0, "too_close_to_tell": 1}, "on_each_pair's_order": {"agree": 6, "disagree": 0}, "mean_difference": -0.175, "mean_absolute_difference_as_percent_of_the_mean_size": 10.8, "mean_absolute_difference_in_changes_between_members_as_percent_of_their_mean_size": 5.0}, "LAK against r²SCAN": {"on_each_member's_sign": {"agree": 4, "disagree": 0}, "on_each_pair's_order": {"agree": 6, "disagree": 0}, "mean_difference": 0.252, "mean_absolute_difference_as_percent_of_the_mean_size": 15.6, "mean_absolute_difference_in_changes_between_members_as_percent_of_their_mean_size": 12.7}, "HSE06 against r²SCAN": {"on_each_member's_sign": {"agree": 4, "disagree": 0}, "on_each_pair's_order": {"agree": 5, "disagree": 1}, "mean_difference": 2.29, "mean_absolute_difference_as_percent_of_the_mean_size": 141.5, "mean_absolute_difference_in_changes_between_members_as_percent_of_their_mean_size": 63.1}, "r²SCAN with spin–orbit coupling against r²SCAN": {"on_each_member's_sign": {"agree": 4, "disagree": 0}, "on_each_pair's_order": {"agree": 6, "disagree": 0}, "mean_difference": -0.0903, "mean_absolute_difference_as_percent_of_the_mean_size": 5.6, "mean_absolute_difference_in_changes_between_members_as_percent_of_their_mean_size": 5.4}}}, {"quantity": "the mean weak-field Hall coefficient at 295 K, for equal relaxation times, in 1e-10 m³/C", "methods_and_checks": ["Plane-wave PAW DFT, on perfect crystals at zero pressure, some of which may really be disordered, or stable only at another pressure or temperature. The main method is r²SCAN. Every method takes the main one's 0 K lattice. The transport is semiclassical, and the scattering isn't calculated: all states are assumed to have equal times. The mean is a third of the Hall tensor's trace, and is negative for electrons. Our Hall coefficients missed their lab check, which was fixed beforehand for equal paths. In 15 nonmagnetic compounds at room temperature, two of them silicides and none an aluminide, the main method's differed from the measured ones by a median 59%, with one sign wrong, and 5 of 14 elements' signs were wrong too. For equal times the compounds' differed by 57%, with no sign wrong. With the phonons' own scattering they differed by 39%, with no sign wrong, in the 14 that gave a value. Most of the measurements are of films or were read off figures, and three doubtful ones were left out. Other studies of three of our worst misses, which we looked for only afterwards, differ from those used by up to tenfold and lie nearer to ours, so these figures may overstate our errors up to twofold."], "members": [{"member": "CaRh3B2 (P6/mmm)", "note": "For a field along at least one axis, the Hall coefficient's sign depends on the scattering. In r²SCAN its bands' parts of the mean Hall coefficient for equal paths nearly cancel, so unequal scattering could change even its sign.", "r²SCAN": 3.62, "PBEsol": 3.35, "LAK": 4.11, "HSE06": 5.11, "r²SCAN with spin–orbit coupling": 3.53}, {"member": "YRh3B2 (P6/mmm)", "note": "For a field along at least one axis, the Hall coefficient's sign depends on the scattering. In r²SCAN its bands' parts of the mean Hall coefficient for equal paths nearly cancel, so unequal scattering could change even its sign. In r²SCAN its ρλ differs 5.1-fold between directions, so a polycrystal's Hall coefficient can lie far from this mean.", "r²SCAN": 0.376, "PBEsol": 0.122, "LAK": 0.569, "HSE06": 2.27, "r²SCAN with spin–orbit coupling": 0.453}, {"member": "LaRh3B2 (P6/mmm)", "note": "In r²SCAN its ρλ differs 4.1-fold between directions, so a polycrystal's Hall coefficient can lie far from this mean.", "r²SCAN": 4.45, "PBEsol": 4.33, "LAK": 4.87, "HSE06": 5.71, "r²SCAN with spin–orbit coupling": 4.48}, {"member": "LuRh3B2 (P6/mmm)", "note": "At 0 K, finer settings move r²SCAN's Hall tensor for equal paths by over 5% of its largest component. In r²SCAN its bands' parts of the mean Hall coefficient for equal paths nearly cancel, so unequal scattering could change even its sign. In r²SCAN its ρλ differs 5.5-fold between directions, so a polycrystal's Hall coefficient can lie far from this mean.", "r²SCAN": 1.36, "PBEsol": 1.06, "LAK": 1.9, "HSE06": 4.04, "r²SCAN with spin–orbit coupling": 1.46}], "agreement": {"margin": 0.05, "all methods": {"on_each_member's_sign": {"agree": 4, "disagree": 0}, "on_each_pair's_order": {"agree": 6, "disagree": 0}}, "PBEsol against r²SCAN": {"on_each_member's_sign": {"agree": 4, "disagree": 0}, "on_each_pair's_order": {"agree": 6, "disagree": 0}, "mean_difference": -0.236, "mean_absolute_difference_as_percent_of_the_mean_size": 9.6, "mean_absolute_difference_in_changes_between_members_as_percent_of_their_mean_size": 3.8}, "LAK against r²SCAN": {"on_each_member's_sign": {"agree": 4, "disagree": 0}, "on_each_pair's_order": {"agree": 6, "disagree": 0}, "mean_difference": 0.411, "mean_absolute_difference_as_percent_of_the_mean_size": 16.8, "mean_absolute_difference_in_changes_between_members_as_percent_of_their_mean_size": 7.7}, "HSE06 against r²SCAN": {"on_each_member's_sign": {"agree": 4, "disagree": 0}, "on_each_pair's_order": {"agree": 6, "disagree": 0}, "mean_difference": 1.83, "mean_absolute_difference_as_percent_of_the_mean_size": 74.7, "mean_absolute_difference_in_changes_between_members_as_percent_of_their_mean_size": 32.2}, "r²SCAN with spin–orbit coupling against r²SCAN": {"on_each_member's_sign": {"agree": 4, "disagree": 0}, "on_each_pair's_order": {"agree": 6, "disagree": 0}, "mean_difference": 0.0292, "mean_absolute_difference_as_percent_of_the_mean_size": 3.0, "mean_absolute_difference_in_changes_between_members_as_percent_of_their_mean_size": 4.3}}}, {"quantity": "the transverse magnetoresistance at 295 K, in 10 T and for a path of 10 nm, in %", "methods_and_checks": ["Plane-wave PAW DFT, on perfect crystals at zero pressure, some of which may really be disordered, or stable only at another pressure or temperature. The main method is r²SCAN. Every method takes the main one's 0 K lattice. The transport is semiclassical, and the scattering isn't calculated: all states are assumed to have equal paths. It's a mean over three axes at right angles, and has no lab check."], "members": [{"member": "CaRh3B2 (P6/mmm)", "r²SCAN": 1.7, "PBEsol": 1.8, "LAK": 1.7, "HSE06": 1.7, "r²SCAN with spin–orbit coupling": 1.6}, {"member": "YRh3B2 (P6/mmm)", "r²SCAN": 1.3, "PBEsol": 1.3, "LAK": 1.3, "HSE06": 1.4, "r²SCAN with spin–orbit coupling": 1.2}, {"member": "LaRh3B2 (P6/mmm)", "r²SCAN": 0.84, "PBEsol": 0.87, "LAK": 0.81, "HSE06": 0.77, "r²SCAN with spin–orbit coupling": 0.81}, {"member": "LuRh3B2 (P6/mmm)", "r²SCAN": 1.5, "PBEsol": 1.5, "LAK": 1.6, "HSE06": 1.7, "r²SCAN with spin–orbit coupling": 1.4}], "agreement": {"margin": 0.01, "all methods": {"on_each_member's_sign": {"agree": 4, "disagree": 0}, "on_each_pair's_order": {"agree": 5, "disagree": 0, "too_close_to_tell": 1}}, "PBEsol against r²SCAN": {"on_each_member's_sign": {"agree": 4, "disagree": 0}, "on_each_pair's_order": {"agree": 6, "disagree": 0}, "mean_difference": 0.0325, "mean_absolute_difference_as_percent_of_the_mean_size": 2.4, "mean_absolute_difference_in_changes_between_members_as_percent_of_their_mean_size": 11.9}, "LAK against r²SCAN": {"on_each_member's_sign": {"agree": 4, "disagree": 0}, "on_each_pair's_order": {"agree": 6, "disagree": 0}, "mean_difference": 0.0175, "mean_absolute_difference_as_percent_of_the_mean_size": 2.4, "mean_absolute_difference_in_changes_between_members_as_percent_of_their_mean_size": 14.0}, "HSE06 against r²SCAN": {"on_each_member's_sign": {"agree": 4, "disagree": 0}, "on_each_pair's_order": {"agree": 5, "disagree": 0, "too_close_to_tell": 1}, "mean_difference": 0.0575, "mean_absolute_difference_as_percent_of_the_mean_size": 6.9, "mean_absolute_difference_in_changes_between_members_as_percent_of_their_mean_size": 32.7}, "r²SCAN with spin–orbit coupling against r²SCAN": {"on_each_member's_sign": {"agree": 4, "disagree": 0}, "on_each_pair's_order": {"agree": 6, "disagree": 0}, "mean_difference": -0.0825, "mean_absolute_difference_as_percent_of_the_mean_size": 6.2, "mean_absolute_difference_in_changes_between_members_as_percent_of_their_mean_size": 7.6}}}]}